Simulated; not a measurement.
{"formula": "Fe2MnSi", "space_group": "P4/mmm", "property": "plasma frequency and Fermi velocity", "method": {"name": "r²SCAN", "program": "The DFT code and BoltzTraP2 26.3.1", "known_error": "In our tests on 28 metals, its plasma frequencies missed the measured ones by 13% in the median and were mostly too high, most of all in the magnets Fe and FeSn, at 1.7 and 2.6 times the measured."}, "notes": ["BoltzTraP2 interpolated the bands from 364 irreducible k-points. The sums over the Fermi surface are at 300 K, without spin–orbit coupling. The plasma frequency is Drude's, unscreened. All electrons are taken to have one mean free path λ, which isn't calculated. Correlations that make electrons heavier are left out.", "These are the figures of the magnetic order that is given, and can change much with that order.", "The remaining notes are on the crystal's structure and ground state.", "r²SCAN puts the magnetic metals Cr, Fe and Co too low in energy beside many of their compounds, so one that has been made can seem unstable, most of all where that element is among its competing phases.", "r²SCAN can give a metal moments that are too large, or that the real one lacks, and can choose the wrong order."], "structure": {"cell": {"a": 3.536, "c": 3.724}, "sites": [["Fe", "2e", 0, 0.5, 0.5], ["Mn", "1a", 0, 0, 0], ["Si", "1c", 0.5, 0.5, 0]], "relaxed_in": "r²SCAN", "starting_structure": "a calculated one from the Alexandria database"}, "values": {"plasma_frequency_eV": 2.9, "rms_fermi_velocity_1e5_m_per_s": 3.64, "resistivity_times_mean_free_path_1e-16_ohm_m2": 22.3, "lowest_plasma_frequency_eV": 2.8, "highest_plasma_frequency_eV": 2.96, "resistivity_times_mean_free_path_along_best_axis_1e-16_ohm_m2": 21.8, "resistivity_times_mean_free_path_along_worst_axis_1e-16_ohm_m2": 23.5, "spin_polarisation_of_current_percent": -12}, "ground_state": {"method": "r²SCAN", "program": "dft", "energy_above_hull_meV_per_atom": 41, "magnetic_order": "ferromagnetic"}, "notes_on_the_results": {"notes": ["The plasma frequency is 2.96 eV in the ab plane and 2.80 along c, with a root mean square of 2.90.", "The resistivity times λ is 21.8 × 10⁻¹⁶ Ω m² in the ab plane and 23.5 along c, with a harmonic mean of 22.3.", "The mean plasma frequency is 1.93 eV for the majority spin and 2.17 eV for the minority spin, which add in squares. In these sums the two spins have 0.10 and 0.18 states per eV and atom, with root-mean-square velocities of 4.01 and 3.41 × 10⁵ m/s. With one relaxation time, the current's spin polarisation is 12%, in favour of the minority spin."]}, "run_times": {"this_property": ["r²SCAN single point with band energies (4 atoms, 4,394 k-points, bands at 150 k-points, spin-polarised): 22 s on 4 vCPUs (AMD EPYC).", "r²SCAN single point with band energies, 2 runs (4 atoms, 4,394 k-points, spin-polarised): 12 s (bands at 364 k-points) and 12 s (bands at 320 k-points) on 16 vCPUs (AMD EPYC).", "BoltzTraP2, band interpolation and Boltzmann transport, 2 runs (4 atoms, 8 bands): 8 s (364 irreducible k-points) and 10 s (150 irreducible k-points) on 4 vCPUs (AMD EPYC).", "Together these used 9.1 vCPU-minutes."]}}